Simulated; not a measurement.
{"formula": "AlH3", "space_group": "R-3c", "property": "relaxed structure and ground state", "method": {"name": "BLYP", "program": "dft", "in_general": "The crystal is relaxed with density functional theory in a plane-wave PAW code, using BLYP, a GGA functional, with spin. DFT starts from a learned potential's guess (PET-MAD or PET-OMat) where that lies near the starting structure, and from the starting structure too where the guess goes far. A few collinear magnetic orders are tried wherever a moment survives, and the relaxation keeps the starting symmetry unless such an order lowers it. All this is at 0 K, for perfectly ordered crystals, without zero-point energy, spin–orbit coupling, a Hubbard U or long-range dispersion forces."}, "structure": {"cell": {"a": 4.767, "c": 11.848}, "sites": [["Al", "6b", 0, 0, 0], ["H", "18e", 0.4451, 0, 0.25]], "relaxed_in": "BLYP", "starting_structure": "a calculated one from the Materials Project", "before_relaxation": {"space_group": "R-3c", "cell": {"a": 4.407, "c": 11.711}, "sites": [["Al", "6b", 0, 0, 0], ["H", "18e", 0.3674, 0, 0.25]]}}, "values": {"volume_Å3_per_atom": 9.72, "density_g_per_cm3": 1.28, "formation_energy_eV_per_atom": -0.12, "band_gap_eV": 1.18, "least_direct_gap_eV": 1.49, "magnetic_order": "none"}, "notes_on_the_results": {"notes": ["Relaxed AlH₃: space group R-3c, 8 atoms in the primitive cell, 9.72 Å³ per atom, 1.28 g/cm³", "Neighbours: Al has 6 H at 1.71 Å [AlH₆ octahedron]. H has 2 Al at 1.71 Å (162° apart). The shortest Al–Al distance is 3.39 Å.", "Formation energy: −0.120 eV per atom, from fcc Al (space group Fm-3m) and H₂ molecules.", "Magnetism: no moments survive from a start with parallel spins.", "Band gap (BLYP): 1.18 eV, indirect, from the zone-boundary point k = (0, 0.5, 1) to Γ. The least direct gap is 1.49 eV, at Γ. Here k is in the reciprocal axes of the conventional cell."]}, "run_times": {"this_calculation": ["BLYP single point, 2 runs (8 atoms): 3 s (5×5×5 k-mesh, spin-polarised) and 3 s (8×8×8 k-mesh) on 4 vCPUs (AMD EPYC).", "BLYP relaxation, 2 runs (8 atoms, 5×5×5 k-mesh): 2 s (2 steps) and 4 s (10 steps) on 4 vCPUs (AMD EPYC).", "BLYP single point with band energies, 2 runs (8 atoms, 5×5×5 k-mesh): 3 s (bands at 19 k-points) and 4 s (bands at 101 k-points) on 4 vCPUs (AMD EPYC).", "Together these used 76 vCPU-seconds."]}}